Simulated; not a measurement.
{"formula": "Mg2SnSiAs4", "space_group": "I-4", "property": "point defect", "of": {"defect": "Si on Sn's site"}, "method": {"name": "r²SCAN+rVV10 supercell at one k-point, searched from several starting structures in PBEsol, corrected for its size, and set against HSE06's band edges", "program": "VASP 6.6.1, with our DFT code for the band edges and the permittivity, and pydefect 0.10.1 for the correction"}, "notes": ["Charges from +2 to −2 were calculated, in a supercell of 48 atoms whose images lie 11.0 Å apart. There, at one mean-value k-point, away from Γ, VASP relaxed 17 defect structures with PBEsol, and then, with r²SCAN+rVV10, the best at each charge that the defect held. A relaxation stops, often at its first step in the second functional, once it is predicted to gain under 4 meV more in the first or 8 meV in the second, and that gain is counted. One that runs out of steps may have up to 50 meV left. The size correction (after Kumagai and Oba) uses a static permittivity of 11.3 to 11.8 by axis.", "An electron that might trap itself beside it wasn't sought. Only the nearest neighbours are listed, so longer bonds may be left out.", "The remaining notes are on the crystal's structure and ground state.", "The gap in r²SCAN+rVV10 is typically 20 to 30% too narrow, by our tests."], "structure": {"cell": {"a": 5.979, "c": 11.294}, "sites": [["Mg", "2a", 0, 0, 0], ["Mg", "2c", 0, 0.5, 0.25], ["Sn", "2b", 0, 0, 0.5], ["Si", "2d", 0, 0.5, 0.75], ["As", "8g", 0.2297, 0.268, 0.8665]], "relaxed_in": "r²SCAN+rVV10", "starting_structure": "a calculated one from the Open Quantum Materials Database"}, "values": {"host_band_gap_eV": 1.89, "stable_charges": [0], "transition_levels": [], "formation_energy_with_fermi_level_at_valence_band_top_eV": {"+2": 1.11, "0": 0.14, "-2": 4.51}, "formation_energy_with_fermi_level_in_mid_gap_eV": 0.14, "growth_for_these_energies": {"favours_the_defect": "most", "chemical_potentials_from_elements_at_0_K_eV": {"Si": -0.03, "Sn": 0.0}, "in_equilibrium_with": ["solid MgSiAs₂ from the Materials Project", "solid MgSnAs₂ from the Materials Project"]}}, "ground_state": {"method": "r²SCAN+rVV10", "program": "our DFT code", "energy_above_hull_meV_per_atom": 3, "magnetic_order": "none"}, "notes_on_the_results": {"notes": ["Aligned by the mean electrostatic potential, HSE06's valence-band top lies 0.19 eV below r²SCAN+rVV10's, and its conduction-band bottom 0.12 eV above r²SCAN+rVV10's, whose gap is 1.58 eV with the supercell's settings. These values leave out spin–orbit coupling, which narrows the ground state's gap by 0.06 eV. Unless it is said below, a deep level stays put while those edges move, so its depth changes by that edge's shift.", "The defect is neutral at every Fermi level, with no level in the gap. No positive state was found to be stable in the gap (though the crossing (+2/0) lies only 0.48 eV inside the valence band). No negative state was found to be stable in the gap (though the crossing (0/−2) lies only 0.29 eV inside the conduction band).", "At a charge of 0, it has 4 As at 2.39 Å, where Sn had 4 As at 2.61 Å.", "At a charge of −2 it or the atoms near it can rearrange, but the best such structure that was found misses being stable by 0.59 eV where it comes nearest: it has 4 As at 2.39 Å, where Sn had 4 As at 2.61 Å.", "These energies put the crystal 3 meV per atom above its competing phases of other formulas, which is within the functional's error, so it is taken as level with them, which narrows the chemical potentials' range or fixes them."], "on_the_method": {"known_error": "This sort of defect wasn't checked systematically, but donors' levels deeper than 0.1 eV were 0.4 eV from measured ones on average, and anion vacancies' 0.6 eV; formation energies were 0.5 eV off for Schottky and Frenkel pairs, nearly all in halides, and a like calculation of neutral oxygen vacancies was 0.8 eV off."}}, "run_times": {"this_property": ["Our DFT code, r²SCAN single point, 2 runs (8 atoms): 8 s (4×4×4 k-mesh) and 13 s (200 k-points) on 4 vCPUs (AMD EPYC).", "Our DFT code, r²SCAN single point with band energies, 2 runs (8 atoms, 4×4×4 k-mesh): 10 s (bands at 18 k-points) and 19 s (bands at 62 k-points) on 4 vCPUs (AMD EPYC).", "Our DFT code, HSE06 single point with band energies (8 atoms, 4×4×4 k-mesh, bands at 3 k-points): 59 s on 16 vCPUs (AMD EPYC).", "Our DFT code, r²SCAN single point with band energies (8 atoms, 5×5×5 k-mesh, bands at 4 k-points): 9 s on 4 vCPUs (AMD EPYC).", "Our DFT code, r²SCAN DFPT Γ-point phonons, permittivity and Born charges with their ground state (8 atoms, 75 k-points, 7×7×7 k-mesh for the density and further k-points of its own for the field's response): 69 s on 16 vCPUs (AMD EPYC).", "pydefect, finite-size charge corrections, 17 runs: 2 to 3 s each on 4 vCPUs (AMD EPYC), summing to 35 s.", "Its runs, timed or not, include those on the perfect crystal, and any on an element, but not those behind its hull of competing phases."]}}